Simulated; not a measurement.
{"formula": "Sc3Zr3TiN8", "space_group": "R-3m", "property": "Bader charges", "method": {"name": "r²SCAN, with Bader's analysis of the density", "program": "our DFT code", "known_error": "In our tests on over 100 crystals, our DFT code's and VASP's mean charges of an element differed by 0.01 e in the median, and by about 0.3 e at most, in perchlorates, where our DFT code's match a calculation with all the electrons."}, "notes": ["Sites are numbered by element in the order of the structure's list, and are given only where an element's atoms differ by 0.05 e or more.", "A Bader charge is not an oxidation state: in a salt it's usually smaller, and in an alloy it also counts how the atoms share the space.", "Our own script averages the atoms' charges, and gives any maximum of the density on a bond between two like atoms of a non-metal or metalloid to those atoms.", "Electrons between the atoms, as in an electride, count as an atom's unless the density has a maximum there."], "values": {"mean_charges_e": {"Sc": 1.87, "Zr": 2.25, "Ti": 2.04, "N": -1.8}, "charges_of_unlike_sites_e": {"N1": -1.9, "N2": -1.76}, "mean_basin_volumes_Å3": {"Sc": 8.9, "Zr": 10.8, "Ti": 7.3, "N": 14.3}}, "structure": {"cell": {"a": 6.345, "c": 15.537}, "sites": [["Sc", "9d", 0.5, 0, 0.5], ["Zr", "9e", 0.5, 0, 0], ["Ti", "3a", 0, 0, 0], ["N", "6c", 0, 0, 0.2499], ["N", "18h", 0.1566, 0.8434, 0.0766]], "relaxed_in": "r²SCAN", "starting_structure": "a calculated one from the Alexandria database"}, "ground_state": {"method": "r²SCAN", "program": "our DFT code", "energy_above_hull_meV_per_atom": 53, "magnetic_order": "none"}, "run_times": {"this_property": ["Our DFT code, r²SCAN single point with Bader charges (15 atoms, 8×8×8 k-mesh): 32 s on 4 vCPUs (AMD EPYC)."]}}